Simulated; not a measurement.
{"step": "CH3C(O)2N* → CH3C(O)O* + N*", "face": "Cu(111)", "about": "Part of a network of reactions for the thermal atomic layer deposition of Cu on itself. The slab was cut from the crystal at rev-vdW-DF2's lattice (a = 3.608 Å), and is 6.2 Å thick, with its lowest 50% of atoms held. In rev-vdW-DF2's tests of this slab with Cl, CO and an adatom, a finer k-mesh than the energies' moved an energy of adsorption by up to 0.02 eV (1.4%), a wider cell (where the site was the same) by 0.03 eV (2.2%), and more held layers by 0.04 eV (3.0%), where the percentages are of those energies' mean size.", "method": "Plane-wave PAW DFT in our DFT code. rev-vdW-DF2 made the structures and vibrations, from starts that learned potentials proposed, and r²SCAN+rVV10, optB88-vdW and RPBE are single points on those structures. optB88-vdW is close kin to rev-vdW-DF2, so their agreement shows little, and RPBE has no dispersion, so it binds large fragments too weakly. A star marks what is adsorbed. Each fragment is alone in its cell on a clean face, where a film that grows is crowded and rough. Energies are electronic, with no zero-point energy unless they say so. The slab is Cu64, with its lowest 32 atoms held, in a cell of 0.90 nm² by 25 Å, with a dipole correction. Its k-mesh is 2×2 shifted for structures and 4×4 shifted for energies, which are extrapolated from a Gaussian smearing of 0.2 eV. Each energy had a search for lower electronic states. rev-vdW-DF2's also tested for a magnet, and the other methods have spin only where it found one. Wavenumbers are with the slab held still, so by the reduced mass the stretch of a bond to one of its atoms is too low, by up to about half where that atom is much the lighter. Reactants and products are each at their lowest found, and apart, from runs that aren't among those timed here. Atoms count as bonded within 1.22 times the sum of their covalent radii plus 0.1 Å, and hollows of different stacking aren't told apart.", "search": "The learned potential PET-MAD began 18 scans and 40 guesses with the bonds half made, and refined the lowest, which it also tried at 24 other places. Another learned potential climbed from 32 copies of the lowest tops. DFT tried 4 of the lowest paths, and a lower one may exist. Moves between sites and conformers are taken to be faster than the step. One calculator jumped between all these structures, which is the likely cause of any warning on its trajectory's energy.", "known_errors": ["Against 15 barriers of small molecules on Ru, Rh, Ir and NiAl, derived from measurements (three are those of functionals that match molecular beams, one of them RPBE), the mean absolute error was 0.41 eV (46% of the mean size) in rev-vdW-DF2, 0.50 (55%) in r²SCAN+rVV10, 0.35 (39%) in optB88-vdW and 0.16 (18%) in RPBE. On average rev-vdW-DF2 put the 7 from the gas 0.56 eV (77%) too low, the 5 splittings on the surface 0.29 eV (31%) too low and the 3 recombinations 0.28 eV (22%) too high. In rev-vdW-DF2, 29 differences between them of over 0.2 eV (0.87 on average) were 58% off, and 86% had the right sign. So rev-vdW-DF2 missed our pass mark (0.2 eV and 25%, with differences under 50% off and 85% right in sign). RPBE met it. Trends between faces are barely tested. No measured case had a halogen, a precursor or a large ligand, or was on Mo or a silicide.", "A random 162 steps were searched again on PET-MAD alone, about three times as hard and from another seed. In rev-vdW-DF2 its top was over 0.1 eV lower (about 14% of a typical barrier) in 24, and that much higher in 11. Only 10 of the lower ones were converged saddles that lead to the products, and those were at most 0.5 eV lower.", "As a test of the program alone, VASP made r²SCAN+rVV10 single points on the same structures for 1099 steps of smaller fragments without spin. Its barriers differed from our DFT code's by a mean 0.004 eV (0.6% of their mean size), and by at most 0.03."], "outcome": "The top is a saddle that was converged on DFT's forces, with a negative curvature along its mode. DFT relaxations from its two sides gave the structures before and after it. Those could stop at 0.05 eV/Å, so either may be a shelf and no true minimum.", "top_above_the_reactants_eV": {"rev-vdW-DF2": 0.28, "r²SCAN+rVV10": 0.32, "optB88-vdW": 0.27, "RPBE": 0.19, "range": "0.13 eV, 49% of their mean size (0.05 eV without RPBE)"}, "reaction_energy_eV": {"rev-vdW-DF2": -0.86, "r²SCAN+rVV10": -0.82, "optB88-vdW": -0.89, "RPBE": -1.29, "range": "0.47 eV, 49% of their mean size (0.07 eV without RPBE)", "signs": "agree"}, "rates": {"about": "By transition-state theory, at kT/h over the highest in free energy of the top and the two sides, with no tunnelling, diffusion or count of equivalent paths. Where two fragments meet, a constant is per site, and is to be multiplied by both coverages. The adsorbate's atoms vibrate harmonically on a rigid slab, with imaginary modes and those under 50 cm⁻¹ raised to that, which understates the entropy of what is loosely bound.", "°C": [200, 300, 400], "forward": {"rev-vdW-DF2_zero_point_change_to_the_top_eV": -0.03, "rev-vdW-DF2_prefactor_over_the_top_at_300_°C_per_s": "1.4e+13", "log10_rate_constant_per_s": {"rev-vdW-DF2": [10.4, 10.9, 11.3], "r²SCAN+rVV10": [9.9, 10.5, 11.0], "optB88-vdW": [10.5, 11.0, 11.4], "RPBE": [11.3, 11.7, 11.9], "range": [1.4, 1.2, 0.9], "range_without_RPBE": [0.6, 0.5, 0.4]}}, "backward": {"rev-vdW-DF2_zero_point_change_to_the_top_eV": -0.05, "rev-vdW-DF2_prefactor_over_the_top_at_300_°C_per_s": "2.9e+11", "log10_rate_constant_per_s": {"rev-vdW-DF2": [-0.2, 1.9, 3.3], "r²SCAN+rVV10": [-0.2, 1.8, 3.3], "optB88-vdW": [-0.4, 1.7, 3.1], "RPBE": [-3.8, -1.1, 0.7], "range": [3.6, 3.0, 2.6], "range_without_RPBE": [0.2, 0.2, 0.2]}}}, "in_rev-vdW-DF2": {"apart": {"CH3C(O)2N*": "C to 1 Cu; N to 3 Cu; O to 2 Cu (×2)", "CH3C(O)O*": "O to 1 Cu (×2)", "N*": "N to 3 Cu"}, "along_the_path": {"before": {"eV_against_the_top_on_the_structures_mesh": -0.26, "parting_C5–N6_Å": 1.49, "bonded": "C to 1 Cu; N to 3 Cu; O to 2 Cu (×2)"}, "top": {"eV_against_the_top_on_the_structures_mesh": 0.0, "parting_C5–N6_Å": 1.89, "bonded": "C to 1 Cu; N to 3 Cu; O to 1 Cu; O to 2 Cu"}, "after": {"eV_against_the_top_on_the_structures_mesh": -1.19, "parting_C5–N6_Å": 3.86, "bonded": "N to 3 Cu; O to 1 Cu (×2)"}}, "at_the_top": {"bonds_to_the_slab_Å": {"C5–Cu(s)": [2.35], "N6–Cu(s)": [1.87, 1.88, 1.93], "O7–Cu(s)": [2.03], "O8–Cu(s)": [2.03, 2.21]}, "own_bonds_Å": {"C1–H2": 1.1, "C1–H3": 1.1, "C1–H4": 1.1, "C1–C5": 1.51, "C5–O7": 1.35, "C5–O8": 1.36}, "bader_charge_e": -1.7, "bader_charges_e": {"C1": 0.06, "H2": 0.03, "H3": 0.03, "H4": 0.02, "C5": 1.27, "N6": -0.92, "O7": -1.1, "O8": -1.09}, "work_function_eV": {"clean": 5.02, "with_it": 4.98}, "d_band_centre_of_the_bonded_atoms_when_clean_eV": -2.44, "largest_move_of_a_slab_atom_Å": 0.31, "wavenumbers_cm-1": "361i 76 157 177 214 252 259 291 438 454 519 555 615 813 923 997 1099 1188 1343 1417 1425 2951 3031 3064", "structure_Å": "C1 0.00 0.00 3.45; H2 0.89 0.61 3.62; H3 -0.90 0.57 3.68; H4 0.04 -0.89 4.10; C5 -0.04 -0.47 2.02; N6 -0.10 1.17 1.09; O7 -1.18 -1.08 1.65; O8 1.12 -1.03 1.58; Cu(s) -0.10 -0.16 -0.31; Cu(s) -1.42 2.10 0.14; Cu(s) 1.23 2.11 0.14; Cu(s) -1.36 -2.38 0.10; Cu(s) 1.19 -2.40 0.07; Cu(s) 2.49 -0.13 0.10"}}, "run_times": ["a search for a fragment's poses with the learned potential PET-MAD (72 atoms): 821 s on 16 vCPUs (Intel Xeon).", "a search for a step's saddles with the learned potential PET-MAD (72 atoms): 768 s on 16 vCPUs (AMD EPYC).", "rev-vdW-DF2 search for a saddle and its ends in our DFT code, with the learned potential PET-MAD choosing the steps, 2 runs (72 atoms): 335 to 662 s each on 16 vCPUs (AMD EPYC).", "rev-vdW-DF2 relaxation of a slab in our DFT code (64 atoms): 33 s on 16 vCPUs (AMD EPYC).", "rev-vdW-DF2 single point on a slab in our DFT code, with a search for lower electronic states, 3 runs (64 to 72 atoms): 22 to 421 s each on 16 vCPUs (AMD EPYC).", "r²SCAN+rVV10 single point on a slab in our DFT code, with a search for lower electronic states, 2 runs (64 to 72 atoms): 210 to 213 s each on 16 vCPUs (AMD EPYC).", "optB88-vdW single point on a slab in our DFT code, with a search for lower electronic states, 2 runs (64 to 72 atoms): 73 to 243 s each on 16 vCPUs (AMD EPYC, Intel Xeon).", "RPBE single point on a slab in our DFT code, with a search for lower electronic states, 2 runs (64 to 72 atoms): 50 to 92 s each on 16 vCPUs (AMD EPYC, Intel Xeon).", "searches for saddles and their ends with a learned potential, and not DFT (72 atoms): 17 s on one shared H100.", "rev-vdW-DF2 force constants of an adsorbate by finite differences in our DFT code, 2 runs (72 atoms): 375 to 474 s each on 16 vCPUs (AMD EPYC, Intel Xeon)."]}